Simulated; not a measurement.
{"formula": "In2Sn5", "space_group": "R-3m", "property": "relaxed structure and formation energy", "method": {"name": "r²SCAN", "program": "dft", "known_error": "On alloys and other crystals with few anions or none in our tests, it missed measured formation enthalpies by 0.05 eV per atom and volumes by 1.5% on average. Its competing phases and elements may have used any of our builds. Put on one zero, their energies agreed within 0.13 meV per atom in nine of ten, but about one magnetic run in fifty ended in another state."}, "notes": ["A learned potential took the relaxation's first steps, and DFT finished it. No distortion of lower symmetry was looked for, except any that an order of spins or orbitals brings, so the crystal may be unstable against one.", "The values with spin–orbit coupling rest on a further run, with no atom moved. All the others leave it out.", "The hull is built from a list of measured and predicted phases of these elements, in the same method. Most of those were relaxed by a learned potential and then loosely by DFT, which in a few left the potential's cell as it was.", "The states at the Fermi level are averaged over about 0.1 eV.", "A label such as Sn1 counts that element's sites, in the structure's order.", "The formation energy is relative to tetragonal In and grey Sn.", "Our list of phases has no other structure of this formula, so none was compared.", "r²SCAN puts grey tin, the reference for Sn, about 0.1 eV per atom too far below white tin, the metal (against the real difference in Mehl et al., arXiv:2010.07168). So a metal's formation energy can be about 0.1 eV too high for each Sn atom, as our fit to measured intermetallics also finds, with a wide scatter. That changes its energy above the hull only where elemental Sn is a competing phase."], "caution": "Some of these results are doubtful; see the notes after them.", "structure": {"cell": {"a": 5.339, "c": 22.969}, "sites": [["In", "6c", 0, 0, 0.1417], ["Sn", "3a", 0, 0, 0], ["Sn", "6c", 0, 0, 0.2848], ["Sn", "6c", 0, 0, 0.4248]], "relaxed_in": "r²SCAN", "before_relaxation": {"source": "a calculated one from the Alexandria database", "space_group": "R-3m", "cell": {"a": 5.479, "c": 22.319}, "sites": [["In", "6c", 0, 0, 0.1406], ["Sn", "3a", 0, 0, 0], ["Sn", "6c", 0, 0, 0.2833], ["Sn", "6c", 0, 0, 0.4239]]}}, "values": {"formation_energy_eV_per_atom": 0.179, "energy_above_hull_meV_per_atom": 179, "cohesive_energy_eV_per_atom": 2.84, "band_gap_eV": 0.0, "states_at_fermi_level_per_eV_per_atom": 0.52, "unenhanced_sommerfeld_coefficient_mJ_per_K2_per_mol_of_atoms": 1.21, "density_g_per_cm3": 7.23, "volume_Å3_per_atom": 27.0, "magnetic_order": "none", "formation_energy_with_spin_orbit_eV_per_atom": 0.182, "band_gap_with_spin_orbit_eV": 0.0, "states_at_fermi_level_with_spin_orbit_per_eV_per_atom": 0.5, "dimensions_of_bonding": 3, "is_polar": false, "nearest_neighbours_Å": {"Sn–Sn": 3.22, "In–Sn": 3.25}, "neighbours": {"In": "5 Sn (1 at 3.25 and 4 at 3.29 Å) and 3 In at 3.29 Å", "Sn1": "2 In at 3.25 Å and 6 Sn at 3.28 Å", "Sn2": "7 Sn (1 at 3.22, 3 at 3.24 and 3 at 3.28 Å) and 1 In at 3.29 Å", "Sn3": "5 Sn (1 at 3.22, 3 at 3.24 and 1 at 3.46 Å) and 3 In at 3.29 Å"}, "lowest_mixture_of_other_formulas": [{"formula": "Sn", "share_of_atoms": 0.714}, {"formula": "In", "share_of_atoms": 0.286}], "energy_above_that_mixture_meV_per_atom": 179}, "notes_on_the_results": {"notes": ["In a separate calculation of its elastic constants at 0 K, a strain lowered the structure's energy, so it came out mechanically unstable. These values are for it undistorted.", "No moments survive from a start with parallel spins."]}, "run_times": {"relaxation_and_ground_state": ["The learned potential PET-MAD, first guess at the structure, which DFT may not use (7 atoms): 19 s on 4 vCPUs (AMD EPYC).", "r²SCAN single point, 3 runs (7 atoms): from 5 s (196 k-points, light settings) to 8 s (196 k-points, spin-polarised, light settings) on 4 vCPUs (AMD EPYC), summing to 19 s.", "r²SCAN relaxation, 2 runs (7 atoms, 196 k-points): 12 s (3 steps) and 13 s (6 steps) on 4 vCPUs (AMD EPYC).", "r²SCAN relaxation (7 atoms, 500 k-points, 8 steps): 13 s on 16 vCPUs (Intel Xeon).", "r²SCAN single point with band energies (7 atoms, 256 k-points, bands at 150 k-points): 8 s on 16 vCPUs (AMD EPYC).", "r²SCAN single point with density of states (7 atoms, 108 k-points, 864-point k-mesh for the density of states): 12 s on 4 vCPUs (AMD EPYC).", "r²SCAN+SOC single point with density of states (7 atoms, 108 k-points, 864-point k-mesh for the density of states): 18 s on 16 vCPUs (AMD EPYC).", "Together these used 15 vCPU-minutes."]}}